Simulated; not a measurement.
{"title": "Hf dissolved in PtAl₂", "series": ["Guests in PtAl₂, on the Al site", "Guests in PtAl₂, on the Pt site", "Hf in intermetallic compounds, on a host atom's site"], "method": "Plane-wave PAW DFT in our DFT code, in a neutral periodic cell of the ideal crystal, of fixed size, at 0 K, with no zero-point energy or spin–orbit coupling. The learned potential PET-OMat-S 1.0 proposed starting structures, and gives none of the values. r²SCAN relaxed them with quicker settings: a 2×2×2 k-mesh, a smearing of 0.2 eV, coarser grids, larger cores for a host's late metals, and plane waves that fade out around 390 eV. r²SCAN's energies are single points at those structures, on a 6×6×6 mesh (interpolated from a coarser one) with that cutoff at 570 eV and a search for lower electronic and magnetic states, and are extrapolated from a smearing of 0.1 eV to none. PBEsol, RPBE and optB86b-vdW gave single points on the coarse mesh, with spin only where r²SCAN has moments and with those structures stretched to each one's own lattice, and take r²SCAN's correction for the mesh.", "definitions": "A solution energy is that of putting one guest atom in the crystal, and is positive where that costs energy. The guest comes from hexagonal close-packed Hf. A removed host atom goes to a reservoir at either of two limits. Each is where the host meets that pure element (face-centred cubic Pt; face-centred cubic Al) or, if that comes first, where the other element's vacancies cost nothing. Each method has its own limits, which are named as in r²SCAN. These are outer bounds, which ignore antisites, the host's other compounds and any that the guest would form. A relaxation volume is by how much the defect would swell a free crystal, from the cell's pressure. The strain energy is roughly what that swelling would take off the solution energy, and hasn't been taken off. A route's highest saddle includes the making of any vacancy, and so is its activation energy in equilibrium, along its easiest direction. Routes and sites that aren't listed aren't compared, and may be lower.", "known_errors": "These solution energies haven't been checked against measurements. In compounds, activation energies were on average 51% off the measured ones, and 9 of 10 were too high. That misses our mark for the values. In tests, a final mesh 1.6 times as dense moved 9 solution energies by 0.03 eV on average (0.9% of their size, and 0.06 eV at most). Cells of twice the size moved 15 solution energies by 0.05 eV on average (1.4% of their size, and 0.19 eV at most). VASP in our DFT code's place moved 9 solution energies by 0.01 eV on average (0.3% of their size, and 0.03 eV at most).", "host": {"name": "PtAl₂", "structure": "fluorite", "space_group": "Fm-3m (225)", "r²SCAN lattice constants, Å": [5.906, 5.906, 5.906], "r²SCAN bulk modulus, GPa": 141, "supercell": "96 sites, at least 11.81 Å from their images", "formation energy, eV per atom": {"r²SCAN": -0.97, "PBEsol": -0.87, "RPBE": -0.88, "optB86b-vdW": -0.88}, "r²SCAN mean Bader charges, e": {"Pt": -4.03, "Al": 2.02}, "r²SCAN chemical potentials, in eV from the pure elements'": {"Pt-rich": {"Pt": 0.0, "Al": -1.45}, "Al-rich": {"Pt": -2.9, "Al": 0.0}}}, "sites": {"on the Pt site": {"solution energy, eV": {"against pure Pt": {"r²SCAN": 4.89, "PBEsol": 4.62, "RPBE": 4.5, "optB86b-vdW": 4.59}, "Pt-rich": {"r²SCAN": 4.89, "PBEsol": 4.62, "RPBE": 4.5, "optB86b-vdW": 4.59}, "Al-rich": {"r²SCAN": 1.99, "PBEsol": 2.03, "RPBE": 1.87, "optB86b-vdW": 1.94}}, "agreement": "r²SCAN, PBEsol, RPBE and optB86b-vdW put its value against pure Pt from 4.50 to 4.89 eV, a spread of 8% of r²SCAN's value.", "in r²SCAN": {"guest's nearest atoms' distances, Å": {"Al": [2.79, 2.79, 2.82, 2.82, 2.82, 2.82, 2.96, 2.97], "Pt": [3.43]}, "guest's Bader charge, e": 0.54, "guest's Bader volume, Å³": 21.4, "guest's moment, μB": 0.0, "relaxation volume, Å³": 10.1, "those distances in the perfect crystal, Å": {"Al": [2.56, 2.56, 2.56, 2.56, 2.56, 2.56, 2.56, 2.56]}, "guest's distance from the site, Å": 0.77, "largest move of a host atom, Å": 0.83, "strain energy of the fixed cell, eV": 0.03, "atoms around the guest (x y z from it, Å)": "Al -1.96 -1.41 -1.40; Al 1.96 -1.41 -1.41; Al 1.52 2.16 -0.97; Al 1.52 -0.98 2.16; Al -1.53 2.16 -0.97; Al -1.53 -0.98 2.16; Al 1.40 1.85 1.85; Al -1.40 1.85 1.85; Pt 0.00 -2.43 -2.43"}}, "on the Al site": {"solution energy, eV": {"against pure Al": {"r²SCAN": 0.39, "PBEsol": 0.43, "RPBE": 0.39, "optB86b-vdW": 0.46}, "Pt-rich": {"r²SCAN": -1.06, "PBEsol": -0.87, "RPBE": -0.93, "optB86b-vdW": -0.87}, "Al-rich": {"r²SCAN": 0.39, "PBEsol": 0.43, "RPBE": 0.39, "optB86b-vdW": 0.46}}, "agreement": "r²SCAN, PBEsol, RPBE and optB86b-vdW put its value against pure Al from 0.39 to 0.46 eV, a spread of 18% of r²SCAN's value.", "in r²SCAN": {"guest's nearest atoms' distances, Å": {"Pt": [2.61, 2.61, 2.61, 2.61], "Al": [3.04, 3.04, 3.04, 3.04, 3.04, 3.04]}, "guest's Bader charge, e": 1.76, "guest's Bader volume, Å³": 14.1, "guest's moment, μB": 0.0, "relaxation volume, Å³": 8.7, "those distances in the perfect crystal, Å": {"Pt": [2.56, 2.56, 2.56, 2.56], "Al": [2.95, 2.95, 2.95, 2.95, 2.95, 2.95]}, "guest's distance from the site, Å": 0.0, "largest move of a host atom, Å": 0.08, "strain energy of the fixed cell, eV": 0.02, "atoms around the guest (x y z from it, Å)": "Pt 1.51 -1.51 -1.51; Pt -1.51 -1.51 1.51; Pt -1.51 1.51 -1.51; Pt 1.51 1.51 1.51; Al 0.00 0.00 -3.04; Al 0.00 -3.04 0.00; Al 3.04 0.00 0.00; Al -3.04 0.00 0.00; Al 0.00 3.04 0.00; Al 0.00 0.00 3.04"}}}, "compared": {"Pt-rich": {"lowest of these sites": {"r²SCAN": "Al site", "PBEsol": "Al site", "RPBE": "Al site", "optB86b-vdW": "Al site"}, "each route's highest saddle over the guest on its lowest site, eV": {"by Al vacancies": {"r²SCAN": 1.89, "PBEsol": 2.01, "RPBE": 1.59, "optB86b-vdW": 1.81}}}, "Al-rich": {"lowest of these sites": {"r²SCAN": "Al site", "PBEsol": "Al site", "RPBE": "Al site", "optB86b-vdW": "Al site"}, "each route's highest saddle over the guest on its lowest site, eV": {"by Al vacancies": {"r²SCAN": 3.34, "PBEsol": 3.31, "RPBE": 2.91, "optB86b-vdW": 3.14}}}}, "run_times": ["r²SCAN relaxation of the perfect supercell, in our DFT code (96 atoms): 54 s on 16 vCPUs (Intel Xeon).", "r²SCAN single points at the full cutoff, on the fine mesh with a search for lower electronic states, and on the coarse mesh, in our DFT code, 3 runs (96 atoms): 28 to 35 s each on one H100.", "single points in PBEsol, RPBE, optB86b-vdW, in our DFT code, 3 runs (96 atoms): 12 to 14 s each on one H100.", "relaxations of a reference crystal or molecule in each functional, in our DFT code, 8 runs (1 to 3 atoms): 6 to 38 s each on 8 vCPUs (AMD EPYC).", "a search for single sites' forms with the learned potential PET-OMat-S 1.0, which only proposes structures, 2 runs (96 atoms): 46 to 128 s each on 4 vCPUs (AMD EPYC).", "r²SCAN relaxations of one site, in our DFT code, 2 runs (96 atoms): 30 to 95 s each on 8 vCPUs (AMD EPYC 9755)."]}